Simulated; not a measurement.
{"formula": "NaAuGa3", "space_group": "I4mm", "property": "plasma frequency and Fermi velocity", "method": {"name": "r²SCAN", "program": "The DFT code and BoltzTraP2 26.3.1", "known_error": "In our tests on 28 metals, its plasma frequencies missed the measured ones by 13% in the median and were mostly too high, most of all in the magnets Fe and FeSn, at 1.7 and 2.6 times the measured."}, "notes": ["BoltzTraP2 interpolated the bands from 187 irreducible k-points. The sums over the Fermi surface are at 300 K, without spin–orbit coupling. The plasma frequency is Drude's, unscreened. All electrons are taken to have one mean free path λ, which isn't calculated. Correlations that make electrons heavier are left out."], "structure": {"cell": {"a": 4.155, "c": 11.425}, "sites": [["Na", "2a", 0, 0, 0], ["Au", "2a", 0, 0, 0.3975], ["Ga", "2a", 0, 0, 0.6172], ["Ga", "4b", 0, 0.5, 0.2556]], "relaxed_in": "r²SCAN", "starting_structure": "a calculated one from the Alexandria database"}, "values": {"plasma_frequency_eV": 6.55, "rms_fermi_velocity_1e5_m_per_s": 9.42, "resistivity_times_mean_free_path_1e-16_ohm_m2": 11.3, "lowest_plasma_frequency_eV": 6.46, "highest_plasma_frequency_eV": 6.74, "resistivity_times_mean_free_path_along_best_axis_1e-16_ohm_m2": 11.2, "resistivity_times_mean_free_path_along_worst_axis_1e-16_ohm_m2": 11.4}, "ground_state": {"method": "r²SCAN", "program": "dft", "energy_above_hull_meV_per_atom": 23, "magnetic_order": "none"}, "notes_on_the_results": {"notes": ["The plasma frequency is 6.46 eV in the ab plane and 6.74 along c, with a root mean square of 6.55. On their own k-mesh, these sums have 0.37 states per eV and atom at the Fermi level.", "The resistivity times λ is 11.2 × 10⁻¹⁶ Ω m² in the ab plane and 11.4 along c, with a harmonic mean of 11.3."]}, "run_times": {"this_property": ["r²SCAN single point with band energies, 3 runs (5 atoms, 512 k-points): from 8 s (bands at 87 k-points) to 15 s (bands at 320 k-points) on 4 vCPUs (AMD EPYC), summing to 33 s.", "BoltzTraP2, band interpolation and Boltzmann transport, 2 runs (5 atoms): 8 s (3 bands, 87 irreducible k-points) and 8 s (4 bands, 187 irreducible k-points) on 4 vCPUs (AMD EPYC).", "Together these used 3.3 vCPU-minutes."]}}